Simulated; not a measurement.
{"formula": "Mn3CoP2", "space_group": "Pmc2_1", "property": "Bader charges", "method": {"name": "r²SCAN, with Bader's analysis of the density", "program": "our DFT code", "known_error": "In our tests on over 100 crystals, our DFT code's and VASP's mean charges of an element differed by 0.01 e in the median, and by about 0.3 e at most, in perchlorates, where our DFT code's match a calculation with all the electrons."}, "notes": ["Sites are numbered by element in the order of the structure's list, and are given only where an element's atoms differ by 0.05 e or more.", "A Bader charge is not an oxidation state: in a salt it's usually smaller, and in an alloy it also counts how the atoms share the space.", "Our own script averages the atoms' charges, and gives any maximum of the density on a bond between two like atoms of a non-metal or metalloid to those atoms.", "Electrons between the atoms, as in an electride, count as an atom's unless the density has a maximum there.", "The remaining notes are on the crystal's structure and ground state.", "r²SCAN puts the magnetic metals Cr, Fe and Co too low in energy beside many of their compounds, so one that has been made can seem unstable, most of all where that element is among its competing phases.", "r²SCAN can give a metal moments that are too large, or that the real one lacks, and can choose the wrong order.", "r²SCAN's large moments on Mn made several metals' volumes over 5% too large in our tests."], "caution": "The crystal's structure or ground state is in some doubt; see the notes after the results.", "values": {"mean_charges_e": {"Mn": 0.68, "Co": -0.08, "P": -0.99}, "charges_of_unlike_sites_e": {"Mn1": 0.86, "Mn2": 0.34, "Mn3": 0.85}, "mean_basin_volumes_Å3": {"Mn": 10.2, "Co": 10.7, "P": 14.7}}, "structure": {"cell": {"a": 3.566, "b": 6.653, "c": 5.965}, "sites": [["Mn", "2a", 0, 0.079, 0], ["Mn", "2a", 0, 0.3131, 0.3672], ["Mn", "2b", 0.5, 0.4225, 0.0433], ["Co", "2b", 0.5, 0.1826, 0.6715], ["P", "2a", 0, 0.374, 0.7374], ["P", "2b", 0.5, 0.1236, 0.3021]], "relaxed_in": "r²SCAN", "starting_structure": "a guess, made by putting other elements into another crystal's structure, and relaxing or resizing it with learned potentials"}, "ground_state": {"method": "r²SCAN", "program": "our DFT code", "energy_above_hull_meV_per_atom": 17, "magnetic_order": "antiferromagnetic", "kind_of_order_is_decided_in_this_method": false}, "notes_on_the_results": {"notes": ["The remaining notes are on the crystal's structure and ground state.", "The magnetic order is undecided, since the runs disagree on how the lowest states rank.", "Against the structure on which the magnetic orders were first compared, the lowest one's relaxation strains the crystal by up to 3.5% and shifts atoms by up to 0.09 Å.", "The ground state's bands, in r²SCAN, touch or overlap only slightly, and that functional can close a real gap."]}, "run_times": {"this_property": ["Our DFT code, r²SCAN single point with Bader charges (24 atoms, 324 k-points, spin-polarised): 2.0 min on 16 vCPUs (AMD EPYC)."]}}